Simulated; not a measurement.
{"formula": "MnSi", "space_group": "P2_13", "property": "relaxed structure and formation energy", "method": {"name": "r²SCAN", "program": "dft", "known_error": "On magnetic metals in our tests, it missed measured formation enthalpies by 0.08 eV per atom and volumes by 2% on average."}, "notes": ["A learned potential took the relaxation's first steps, and DFT finished it. No distortion of lower symmetry was looked for, except any that an order of spins or orbitals brings, so the crystal may be unstable against one.", "The hull is built from a list of measured and predicted phases of these elements, in the same method. Most of those were relaxed by a learned potential and then loosely by DFT, which in a few left the potential's cell as it was.", "In our tests the cohesive energies of 22 transition metals missed by 0.4 eV per atom on average, and a compound carries its elements' errors in proportion.", "The states at the Fermi level are averaged over about 0.1 eV.", "The formation energy is relative to antiferromagnetic δ-Mn (lower in r²SCAN than its usual form) and diamond Si.", "r²SCAN can give a metal moments that are too large, or that the real one lacks, and can choose the wrong order."], "structure": {"cell": {"a": 4.556}, "sites": [["Mn", "4a", 0.1109, 0.1109, 0.1109], ["Si", "4a", 0.4047, 0.4047, 0.4047]], "relaxed_in": "r²SCAN", "before_relaxation": {"source": "a measured one from the Crystallography Open Database", "space_group": "P2_13", "cell": {"a": 4.556}, "sites": [["Mn", "4a", 0.1119, 0.1119, 0.1119], ["Si", "4a", 0.4038, 0.4038, 0.4038]]}}, "values": {"formation_energy_eV_per_atom": -0.332, "energy_above_hull_meV_per_atom": 0, "cohesive_energy_eV_per_atom": 4.28, "band_gap_eV": 0.0, "states_at_fermi_level_per_eV_per_atom": 0.25, "unenhanced_sommerfeld_coefficient_mJ_per_K2_per_mol_of_atoms": 0.58, "density_g_per_cm3": 5.83, "volume_Å3_per_atom": 11.82, "magnetic_order": "ferromagnetic", "kind_of_order_is_decided_in_this_method": true, "net_moment_μB_per_formula_unit": 2.02, "dimensions_of_bonding": 3, "is_polar": false, "nearest_neighbours_Å": {"Mn–Si": 2.32}, "neighbours": {"Mn": "7 Si (1 at 2.32, 3 at 2.40 and 3 at 2.53 Å) and 6 Mn at 2.80 Å", "Si": "7 Mn (1 at 2.32, 3 at 2.40 and 3 at 2.53 Å)"}, "shortest_distances_of_other_pairs_Å": {"Si–Si": 2.82}, "lowest_mixture_of_other_formulas": [{"formula": "Mn6Si5", "space_group": "Ibam", "share_of_atoms": 0.75, "formation_energy_eV_per_atom": -0.341, "structure_is_by_analogy": true}, {"formula": "Mn4Si7", "space_group": "P-4c2", "share_of_atoms": 0.25, "formation_energy_eV_per_atom": -0.24, "structure_is_from": "the Materials Project"}], "energy_above_that_mixture_meV_per_atom": -16}, "measured": ["Measured at an unlisted temperature: a = 4.556 Å (Jørgensen and Rasmussen, Powder Diffraction, 1991; COD 9013972). The relaxed volume is the same. In the measured cell, the relaxed fractional coordinates put every atom within 0.01 Å of its measured place.", "The measured magnetic order is ferromagnetic, twisted into a 180 Å helix along [111], at low temperature (quoted by Miyake et al., arXiv:0901.4435, 2009).", "The measured net moment is 0.4 μB per formula unit, at 5 K, from the saturated magnetisation, on a single crystal (Stishov et al., arXiv:cond-mat/0702460, 2007).", "The measured ordered moment of its Mn atoms is about 0.4 μB, in the limit of 0 K (quoted by Amato et al., arXiv:1405.0140, 2014).", "The measured Curie temperature is about 29 K, where helical order sets in, by heat capacity and resistivity, on a single crystal (Stishov et al., arXiv:cond-mat/0702460, 2007).", "The measured Weiss temperature is 30.5 K, from the magnetic susceptibility, on a single crystal (Dhital et al., arXiv:1707.05673, 2017).", "The measured spin-wave stiffness is 52 meV Å², at 5 K (quoted by Khoroshiy et al., arXiv:2604.21985, 2026).", "The measured bulk modulus is 167 GPa, by x-ray diffraction under pressure (Brazhkin et al., Journal of Experimental and Theoretical Physics Letters, 2016).", "The measured Debye temperature is 660 K, from the elastic constants, on a single crystal (quoted by the paper “Thermodynamic, elastic, and electronic properties of substances with a chiral crystal structure: MnSi, FeSi, and CoSi”).", "The measured melting point is 1543 K (quoted by Reiner et al., Scientific Reports, 2016).", "The measured highest Raman-active phonon that isn't an LO mode is 452 cm⁻¹, at 17 K, by Raman scattering, on a single crystal (Eiter et al., arXiv:1401.2003, 2014).", "The measured resistivity is 180 μΩ cm, at room temperature, by a six-point electrical measurement, on a single crystal (quoted by Schroeter et al., arXiv:1706.04046, 2017).", "The measured plasma energy is 2.32 eV, from 10 to 300 K, by infrared reflectance and ellipsometry, on a single crystal (Mena et al., arXiv:cond-mat/0302608, 2003).", "The measured hyperfine field of its Si atoms is 2.35 T, a transferred field at the Si nuclei, at 1.4 K, by zero-field NMR, on a powder (Thessieu et al., arXiv:cond-mat/9802236, 1998).", "The measured elastic constants are C₁₁ = 320.4 GPa, C₁₂ = 85 GPa and C₄₄ = 126.4 GPa, at 34 K, by resonant ultrasound spectroscopy, on a single crystal (Luo et al., arXiv:2009.11656, 2020). In a magnet, the spins and their domains can soften a measured modulus.", "A real order can be non-collinear, or repeat over a longer distance than any of the few arrangements that are calculated.", "A measured moment includes the orbital part, which a calculation without spin–orbit coupling leaves out.", "An ordered moment that is measured by neutrons includes the orbital part, and in an antiferromagnet is lowered by zero-point fluctuations of the spins, while a calculated one is the spin within a sphere.", "Measured: Sommerfeld coefficient 18.2 mJ/(K²·mol of atoms) (heat capacity).", "Measured: Sommerfeld coefficient 18 mJ/(K²·mol of atoms) (from C/T extrapolated to 0 K).", "Measured: band gap 0 eV (a metal, no gap).", "Measured: density 5.88 g/cm³.", "Measured: density 5.9 g/cm³ (given as specific gravity).", "Measured: density 5.9 g/cm³ (288 K).", "Measured: formation enthalpy -60.7 kJ/mol, or -0.315 eV/atom (298 K).", "Measured: formation enthalpy -58.62 kJ/mol.", "Measured: formation enthalpy -14.48 kcal/mol (298 K).", "Measured: saturation moment per atom 0.2 μB (cubic B20, single crystal, SQUID magnetometry).", "Measured: volume 11.82 Å³/atom (diffraction)."], "notes_on_the_results": {"notes": ["Learned potentials relaxed some other structures of this formula and put them higher, and DFT didn't calculate them. The nearest is in space group Pnma, and is estimated to lie about 120 meV per atom higher.", "The relaxed crystal is itself among the listed phases, one from the Materials Project, and the Materials Project or the COD lists a sample in its space group.", "Its electrons could fill whole bands, but these overlap the next by at least 1.54 eV."]}, "run_times": {"relaxation_and_ground_state": ["r²SCAN single point, 5 runs (8 atoms): from 4 s (432 k-points, light settings) to 45 s (1,024 k-points, spin-polarised) on 4 vCPUs (Intel Xeon), summing to 99 s.", "r²SCAN single point, 12 runs (spin-polarised): from 14 s (8 atoms, 432 k-points, light settings) to 2.5 min (16 atoms, 216 k-points, light settings) on 16 vCPUs (Intel Xeon), summing to 9.8 min.", "r²SCAN relaxation, 3 runs (spin-polarised): from 27 s (8 atoms, 432 k-points, 5 steps) to 3.9 min (16 atoms, 200 k-points, 5 steps) on 16 vCPUs (Intel Xeon), summing to 7.7 min.", "r²SCAN single point with band energies (8 atoms, 1,024 k-points, bands at 121 k-points, spin-polarised): 44 s on 16 vCPUs (Intel Xeon).", "Together these used 5.0 vCPU-hours."]}}